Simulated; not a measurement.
{"formula": "SiP2", "space_group": "Pa-3", "property": "relaxed structure and ground state", "method": {"name": "MS2", "program": "VASP 6.6.1", "in_general": "The crystal is relaxed with density functional theory in VASP, a plane-wave PAW code, using MS2, a meta-GGA functional, with spin. DFT starts from a learned potential's guess (PET-MAD or PET-OMat) where that lies near the starting structure, and from the starting structure too where the guess goes far. A few collinear magnetic orders are tried wherever a moment survives, and the relaxation keeps the starting symmetry unless such an order lowers it. All this is at 0 K, for perfectly ordered crystals, without zero-point energy, spin–orbit coupling, a Hubbard U or long-range dispersion forces. VASP gives the energies, forces and stresses, and our own optimiser moves the atoms and the cell, with the stress corrected for the finite cutoff. In our tests, runs on one structure settled in states up to 0.17 eV per atom apart, and volumes were up to 8% too small."}, "values": {"volume_Å3_per_atom": 15.21, "density_g_per_cm3": 3.28, "formation_energy_eV_per_atom": -0.157, "band_gap_eV": 0.0, "magnetic_order": "none"}, "structure": {"cell": {"a": 5.673}, "sites": [["Si", "4a", 0, 0, 0], ["P", "8c", 0.3904, 0.3904, 0.3904]], "relaxed_in": "MS2", "starting_structure": "a measured one from the Crystallography Open Database", "before_relaxation": {"space_group": "Pa-3", "cell": {"a": 5.691}, "sites": [["Si", "4a", 0, 0, 0], ["P", "8c", 0.3906, 0.3906, 0.3906]]}}, "measured": ["Measured at an unlisted temperature: a = 5.691 Å (Zeitschrift für Kristallographie 167, 1, 1984; COD 8104412). The relaxed volume is 0.9% smaller. In the measured cell, the relaxed fractional coordinates put every atom within 0.01 Å of its measured place."], "notes_on_the_results": {"notes": ["Relaxed SiP₂: space group Pa-3, 12 atoms in the primitive cell, 15.21 Å³ per atom, 3.28 g/cm³", "Neighbours: Si has 6 P at 2.38 Å [SiP₆ octahedron, angles 86 to 94°]. P has 1 P at 2.15 Å and 3 Si at 2.38 Å.", "Formation energy: −0.157 eV per atom, from Si (space group Fd-3m) and black P (space group Cmce; measured enthalpies usually start from red P or else from white P, which lies higher).", "Magnetism: no moments survive from a start with parallel spins.", "Band gap (MS2): none, as the valence and conduction bands overlap, by at least 0.34 eV. The density of states at the Fermi level, averaged over about 0.1 eV, is 0.09 per eV per atom."]}, "run_times": {"this_calculation": ["VASP, MS2 single point, 2 runs (12 atoms): 41 s (108 k-points) and 58 s (32 k-points, spin-polarised, light settings) on 4 vCPUs (AMD EPYC).", "The learned potential PET-OMat, finite-difference Hessian to precondition DFT's relaxation (12 atoms): 11 s on 4 vCPUs (AMD EPYC).", "VASP, MS2 relaxation (12 atoms, 108 k-points, 3 steps): 85 s on 4 vCPUs (Intel Xeon).", "VASP, MS2 single point with band energies (12 atoms, 108 k-points, bands at 189 k-points): 6.5 min on 4 vCPUs (AMD EPYC).", "Together these used 39 vCPU-minutes."]}}